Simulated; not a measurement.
{"formula": "Tl2AsF5", "space_group": "Cmcm", "property": "effective masses", "method": {"name": "r²SCAN+rVV10 without spin–orbit coupling or phonons, as the bare bands' conductivity masses, averaged over each edge's carriers at 300 K", "program": "The DFT code and BoltzTraP2 26.3.1", "known_error": "Without spin–orbit coupling, masses in compounds of Tl, Pb, Bi, Po or At can be far off, and in our tests on two lead chalcogenides were about four times the measured ones or more."}, "notes": ["A carrier's mass is the harmonic mean over directions.", "The distance to the next band is the least at one k-point, among the states within 0.1 eV of the edge.", "Spin–orbit coupling on its heavy atoms can change the masses markedly.", "The remaining notes are on the crystal's structure and ground state.", "Without spin–orbit coupling, the gap in r²SCAN+rVV10 of a halide of Tl or Pb is typically about 10% too narrow.", "With spin–orbit coupling a gap in r²SCAN+rVV10 is usually too narrow, so it needn't be nearer the real one than the gap without."], "caution": "The crystal's structure or ground state is in some doubt; see the notes after the results.", "values": {"electron_mass_mₑ": 0.65, "electron_masses_by_direction_mₑ": {"along c": 0.41, "along a": 0.66, "along b": 1.6}, "electron_density_of_states_mass_mₑ": 0.73, "effective_density_of_conduction_states_at_300_K_per_cm3": 1.6e+19, "conduction_bottom_at": "Γ", "distance_to_the_next_conduction_band_eV": 0.2, "hole_mass_mₑ": 2.5, "hole_masses_by_direction_mₑ": {"along a": 1.7, "along c": 2.2, "along b": 6.0}, "hole_density_of_states_mass_mₑ": 2.7, "effective_density_of_valence_states_at_300_K_per_cm3": 1.1e+20, "valence_top_at": "Γ", "distance_to_the_next_valence_band_eV": 0.04}, "structure": {"cell": {"a": 6.169, "b": 13.288, "c": 6.637}, "sites": [["Tl", "4c", 0, 0.0522, 0.25], ["Tl", "4c", 0, 0.741, 0.25], ["As", "4c", 0, 0.4043, 0.25], ["F", "4c", 0, 0.2696, 0.25], ["F", "16h", 0.2264, 0.3839, 0.0449]], "relaxed_in": "r²SCAN+rVV10", "starting_structure": "a guess, made by putting other elements into another crystal's structure, and relaxing or resizing it with learned potentials"}, "ground_state": {"method": "r²SCAN+rVV10", "program": "dft", "energy_above_hull_meV_per_atom": 0, "magnetic_order": "none"}, "notes_on_the_results": {"notes": ["The remaining notes are on the crystal's structure and ground state.", "Learned potentials relaxed some other structures of this formula and put them higher, and DFT didn't calculate them, so one may still be lower."]}, "run_times": {"this_property": ["r²SCAN+rVV10 single point with band energies, 6 runs (16 atoms, 36 k-points): from 5 s (bands at 42 k-points) to 24 s (bands at 320 k-points) on 16 vCPUs, summing to 70 s.", "BoltzTraP2, band interpolation and Boltzmann transport (16 atoms, 4 bands, 483 irreducible k-points): 11 s on 4 vCPUs (AMD EPYC).", "Together these used 19 vCPU-minutes."]}}